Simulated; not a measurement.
{"formula": "CsNiPdF5", "space_group": "Imma", "property": "infrared spectrum", "method": {"name": "r²SCAN+U (U = 2.4 eV on Ni), from the harmonic vibrations at Γ and the Born charges, with those charges from Berry phases, and with the electronic permittivity in HSE06", "program": "dft", "known_error": "In our tests of r²SCAN on 200 measured infrared and Raman lines of 41 crystals, half of the frequencies were within 1.6% and nine in ten within 7%, soft ones worst, but no intensity was compared with a measurement; none of those tests was on a magnet."}, "notes": ["In our tests HSE06's electronic permittivity was 5% below the measured one in MnO, and 7 to 25% below PBEsol+U's in four oxides.", "By symmetry, the optical modes are 5Ag + 3B1g + 5B2g + 5B3g, seen in Raman spectra alone; 8B1u + 7B2u + 7B3u, seen in infrared spectra alone; and 5Au, seen in neither.", "Only a few kinds of bond are examined in naming a mode's motion, so it may also stretch others.", "The lines are at their harmonic, transverse frequencies. Stability away from Γ wasn't calculated. Intensities are areas, averaged over directions and for a mole of the formula as it's written. A relative one has the largest as 100, and is null where symmetry forbids the line. Brackets give the direction of the field that is absorbed. Only the main shares of the kinetic energy are given.", "The remaining notes are on the crystal's structure and ground state.", "In our tests on five chlorides and bromides, the gap in r²SCAN with a U was up to 1.5 eV too narrow. We have tested no fluoride, whose gap may be several eV too narrow.", "r²SCAN+U can choose the wrong magnetic order, or give one to a crystal that really has none."], "values": {"infrared_active_lines": 22, "strongest_line_cm-1": 519, "its_intensity_km_per_mol": 450, "total_intensity_km_per_mol": 1562, "highest_polar_longitudinal_frequency_cm-1": 585, "lines": [{"frequency_cm-1": 29, "symmetry": "B1u (∥ c)", "relative_intensity": 4, "raman_active": false, "kinetic_energy": "Cs 66%"}, {"frequency_cm-1": 41, "symmetry": "Ag", "relative_intensity": null, "raman_active": true, "kinetic_energy": "Cs 100%"}, {"frequency_cm-1": 65, "symmetry": "B1g", "relative_intensity": null, "raman_active": true, "kinetic_energy": "F 100%"}, {"frequency_cm-1": 72, "symmetry": "B2g", "relative_intensity": null, "raman_active": true, "kinetic_energy": "Cs 99%"}, {"frequency_cm-1": 73, "symmetry": "B3g", "relative_intensity": null, "raman_active": true, "kinetic_energy": "Cs 83%, F 17%"}, {"frequency_cm-1": 76, "symmetry": "B3u (∥ a)", "relative_intensity": 5, "raman_active": false, "kinetic_energy": "Cs 64%, Pd 23%"}, {"frequency_cm-1": 90, "symmetry": "B2u (∥ b)", "relative_intensity": 4, "raman_active": false, "kinetic_energy": "Cs 64%"}, {"frequency_cm-1": 99, "symmetry": "B1u (∥ c)", "relative_intensity": 0, "raman_active": false, "kinetic_energy": "Pd 75%, F 19%"}, {"frequency_cm-1": 103, "symmetry": "B3u (∥ a)", "relative_intensity": 0, "raman_active": false, "kinetic_energy": "Pd 52%, F 36%"}, {"frequency_cm-1": 103, "symmetry": "Au", "relative_intensity": null, "raman_active": false, "kinetic_energy": "Pd 53%, F 37%"}, {"frequency_cm-1": 115, "symmetry": "B3g", "relative_intensity": null, "raman_active": true, "kinetic_energy": "F 84%, Cs 16%"}, {"frequency_cm-1": 116, "symmetry": "B2g", "relative_intensity": null, "raman_active": true, "kinetic_energy": "F 100%"}, {"frequency_cm-1": 146, "symmetry": "B2u (∥ b)", "relative_intensity": 0, "raman_active": false, "kinetic_energy": "Ni 59%, Pd 22%, F 19%"}, {"frequency_cm-1": 160, "symmetry": "Au", "relative_intensity": null, "raman_active": false, "kinetic_energy": "F 51%, Ni 38%"}, {"frequency_cm-1": 162, "symmetry": "B1u (∥ c)", "relative_intensity": 0, "raman_active": false, "kinetic_energy": "F 46%, Ni 28%, Pd 26%"}, {"frequency_cm-1": 169, "symmetry": "Ag", "relative_intensity": null, "raman_active": true, "kinetic_energy": "F 100%"}, {"frequency_cm-1": 172, "symmetry": "B3u (∥ a)", "relative_intensity": 4, "raman_active": false, "kinetic_energy": "Pd 48%, F 42%"}, {"frequency_cm-1": 180, "symmetry": "B2g", "relative_intensity": null, "raman_active": true, "kinetic_energy": "F 99%"}, {"frequency_cm-1": 204, "symmetry": "B2u (∥ b)", "relative_intensity": 9, "raman_active": false, "kinetic_energy": "Ni 55%, F 41%"}, {"frequency_cm-1": 209, "symmetry": "B3u (∥ a)", "relative_intensity": 2, "raman_active": false, "kinetic_energy": "F 78%, Pd 15%"}, {"frequency_cm-1": 215, "symmetry": "B1u (∥ c)", "relative_intensity": 5, "raman_active": false, "kinetic_energy": "F 60%, Ni 27%"}, {"frequency_cm-1": 218, "symmetry": "B2u (∥ b)", "relative_intensity": 0, "raman_active": false, "kinetic_energy": "F 78%, Ni 16%"}, {"frequency_cm-1": 220, "symmetry": "Ag", "relative_intensity": null, "raman_active": true, "kinetic_energy": "F 100%"}, {"frequency_cm-1": 226, "symmetry": "Au", "relative_intensity": null, "raman_active": false, "kinetic_energy": "F 74%, Ni 18%"}, {"frequency_cm-1": 234, "symmetry": "B1g", "relative_intensity": null, "raman_active": true, "kinetic_energy": "F 100%"}, {"frequency_cm-1": 248, "symmetry": "B3u (∥ a)", "relative_intensity": 3, "raman_active": false, "kinetic_energy": "F 73%, Ni 16%"}, {"frequency_cm-1": 258, "symmetry": "B3g", "relative_intensity": null, "raman_active": true, "kinetic_energy": "F 99%"}, {"frequency_cm-1": 274, "symmetry": "B1u (∥ c)", "relative_intensity": 5, "raman_active": false, "kinetic_energy": "F 43%, Ni 41%, Pd 16%"}, {"frequency_cm-1": 275, "symmetry": "B2g", "relative_intensity": null, "raman_active": true, "kinetic_energy": "F 100%"}, {"frequency_cm-1": 309, "symmetry": "B1u (∥ c)", "relative_intensity": 15, "raman_active": false, "kinetic_energy": "Ni 52%, F 47%", "motion": "stretches Ni–F"}, {"frequency_cm-1": 316, "symmetry": "Ag", "relative_intensity": null, "raman_active": true, "kinetic_energy": "F 100%"}, {"frequency_cm-1": 350, "symmetry": "B1u (∥ c)", "relative_intensity": 9, "raman_active": false, "kinetic_energy": "F 72%, Ni 24%", "motion": "stretches Ni–F"}, {"frequency_cm-1": 360, "symmetry": "B2u (∥ b)", "relative_intensity": 3, "raman_active": false, "kinetic_energy": "F 68%, Ni 23%", "motion": "stretches Ni–F"}, {"frequency_cm-1": 361, "symmetry": "B3u (∥ a)", "relative_intensity": 41, "raman_active": false, "kinetic_energy": "F 56%, Ni 39%", "motion": "stretches Ni–F"}, {"frequency_cm-1": 374, "symmetry": "Au", "relative_intensity": null, "raman_active": false, "kinetic_energy": "F 58%, Ni 35%", "motion": "stretches Ni–F"}, {"frequency_cm-1": 375, "symmetry": "B3g", "relative_intensity": null, "raman_active": true, "kinetic_energy": "F 100%", "motion": "stretches Ni–F"}, {"frequency_cm-1": 392, "symmetry": "B2u (∥ b)", "relative_intensity": 51, "raman_active": false, "kinetic_energy": "F 82%, Ni 18%", "motion": "stretches Ni–F"}, {"frequency_cm-1": 448, "symmetry": "B1g", "relative_intensity": null, "raman_active": true, "kinetic_energy": "F 100%", "motion": "stretches Pd–F"}, {"frequency_cm-1": 506, "symmetry": "B2g", "relative_intensity": null, "raman_active": true, "kinetic_energy": "F 100%", "motion": "stretches Pd–F"}, {"frequency_cm-1": 518, "symmetry": "B2u (∥ b)", "relative_intensity": 80, "raman_active": false, "kinetic_energy": "F 76%, Pd 23%", "motion": "stretches Pd–F"}, {"frequency_cm-1": 519, "symmetry": "B1u (∥ c)", "relative_intensity": 100, "raman_active": false, "kinetic_energy": "F 77%, Pd 23%", "motion": "stretches Pd–F"}, {"frequency_cm-1": 522, "symmetry": "B3g", "relative_intensity": null, "raman_active": true, "kinetic_energy": "F 100%", "motion": "stretches Pd–F and Ni–F"}, {"frequency_cm-1": 541, "symmetry": "B3u (∥ a)", "relative_intensity": 7, "raman_active": false, "kinetic_energy": "F 80%, Pd 19%", "motion": "stretches Pd–F"}, {"frequency_cm-1": 542, "symmetry": "Au", "relative_intensity": null, "raman_active": false, "kinetic_energy": "F 79%, Pd 20%", "motion": "stretches Pd–F"}, {"frequency_cm-1": 555, "symmetry": "Ag", "relative_intensity": null, "raman_active": true, "kinetic_energy": "F 100%", "motion": "stretches Pd–F"}]}, "structure": {"cell": {"a": 6.464, "b": 7.544, "c": 10.553}, "sites": [["Cs", "4e", 0, 0.25, 0.6179], ["Ni", "4a", 0, 0, 0], ["Pd", "4c", 0.25, 0.25, 0.25], ["F", "4e", 0, 0.25, 0.9308], ["F", "16j", 0.2291, 0.0638, 0.1196]], "relaxed_in": "r²SCAN+U (U = 2.4 eV on Ni)", "starting_structure": "a calculated one from the Materials Project"}, "ground_state": {"method": "r²SCAN+U", "program": "dft", "energy_above_hull_meV_per_atom": 0, "magnetic_order": "antiferromagnetic"}, "notes_on_the_results": {"notes": ["The Born charges, as means over directions and each element's atoms, are 1.40 for Cs, 2.26 for Ni, 1.76 for Pd and −1.08 for F. A line's dipole needn't follow from the mean Born charges, since their principal values run from 0.43 to 2.46 for Pd and from −1.91 to −0.51 for F."]}, "run_times": {"this_property": ["r²SCAN+U finite-difference Γ-point phonons with their ground state, 2 runs (16 atoms, spin-polarised): 6.5 min (96 k-points) and 22 min (384 k-points) on 16 vCPUs (AMD EPYC).", "r²SCAN+U single point with Berry-phase polarisation, 17 runs (16 atoms, 6×6×6 k-mesh, spin-polarised): 25 to 73 s each on 16 vCPUs (AMD EPYC), summing to 15 min.", "HSE06 single point (16 atoms, 32 k-points, spin-polarised): 38 s on 16 vCPUs (AMD EPYC).", "HSE06 DFPT permittivity and Born charges with their ground state (16 atoms, 32 k-points, further k-points of its own for the field's response, spin-polarised): 6.1 min on 32 vCPUs (AMD EPYC).", "Together these used 15 vCPU-hours."]}}